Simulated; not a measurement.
{"formula": "Sc3As2", "space_group": "Pnma", "property": "shifts of the vibrations at Γ with pressure", "method": {"name": "harmonic modes at Γ, from force constants by perturbation theory in r²SCAN, in cells with 2% less and more volume, with the shape and atoms relaxed", "program": "The DFT code, with our own scripts for the modes and their slopes", "known_error": "In our only test on a metal, Sb, the slope was nearly twice the measured one, while in 14 insulators without moments, half of 62 measured slopes, all under 10 cm⁻¹ per GPa, were met within 0.4."}, "notes": ["A Grüneisen parameter is −d ln ν/d ln V, and a slope is that times the frequency over the bulk modulus, both at zero pressure and 0 K.", "In our tests, two codes' Grüneisen parameters differed by up to 0.15 for lines above 170 cm⁻¹, and mostly by up to 0.4 for those from 90 to 150, and none under 90 was compared. For a line near 90 cm⁻¹ that pressure softens fast, they were −5.9 and −4.4.", "In our tests on 20 non-magnetic metals in r²SCAN, 1.5 times the k-points along each axis changed the highest line's Grüneisen parameter by 3% or less in 18, and by 10 and 14% in the other two.", "The k-points can move a metal's low modes far: in our tests a denser mesh raised one by half in one metal, and made a large imaginary one real in another."], "caution": "Some of these results are doubtful; see the notes after them.", "values": {"highest_mode_slope_cm-1_per_GPa": 3.9, "highest_mode_gruneisen_parameter": 1.24, "least_gruneisen_parameter_of_modes_from_50_cm-1": 0.8, "modes": [{"frequency_cm-1": 72, "symmetry": "Ag", "allowed_in": "Raman", "gruneisen_parameter": 1.5, "slope_cm-1_per_GPa": 1.2, "kinetic_energy_and_motion": "As 66%, Sc 34%"}, {"frequency_cm-1": 73, "symmetry": "B1u", "allowed_in": "infrared", "gruneisen_parameter": 1.3, "slope_cm-1_per_GPa": 1.0, "kinetic_energy_and_motion": "As 54%, Sc 46%"}, {"frequency_cm-1": 78, "symmetry": "Au", "allowed_in": "neither Raman nor infrared", "gruneisen_parameter": 1.2, "slope_cm-1_per_GPa": 1.0, "kinetic_energy_and_motion": "As 56%, Sc 44%"}, {"frequency_cm-1": 83, "symmetry": "B1g", "allowed_in": "Raman", "gruneisen_parameter": 1.2, "slope_cm-1_per_GPa": 1.1, "kinetic_energy_and_motion": "As 55%, Sc 45%"}, {"frequency_cm-1": 103, "symmetry": "Ag", "allowed_in": "Raman", "gruneisen_parameter": 1.4, "slope_cm-1_per_GPa": 1.6, "kinetic_energy_and_motion": "As 69%, Sc 31%"}, {"frequency_cm-1": 106, "symmetry": "B3u", "allowed_in": "infrared", "gruneisen_parameter": 1.8, "slope_cm-1_per_GPa": 2.1, "kinetic_energy_and_motion": "As 75%, Sc 25%"}, {"frequency_cm-1": 106, "symmetry": "B2g", "allowed_in": "Raman", "gruneisen_parameter": 1.2, "slope_cm-1_per_GPa": 1.4, "kinetic_energy_and_motion": "As 73%, Sc 27%"}, {"frequency_cm-1": 119, "symmetry": "B3u", "allowed_in": "infrared", "gruneisen_parameter": 1.4, "slope_cm-1_per_GPa": 1.8, "kinetic_energy_and_motion": "As 70%, Sc 30%"}, {"frequency_cm-1": 121, "symmetry": "B3g", "allowed_in": "Raman", "gruneisen_parameter": 0.9, "slope_cm-1_per_GPa": 1.3, "kinetic_energy_and_motion": "As 67%, Sc 33%"}, {"frequency_cm-1": 125, "symmetry": "B2u", "allowed_in": "infrared", "gruneisen_parameter": 1.3, "slope_cm-1_per_GPa": 1.8, "kinetic_energy_and_motion": "As 63%, Sc 37%"}, {"frequency_cm-1": 126, "symmetry": "B1g", "allowed_in": "Raman", "gruneisen_parameter": 0.8, "slope_cm-1_per_GPa": 1.1, "kinetic_energy_and_motion": "As 68%, Sc 32%"}, {"frequency_cm-1": 127, "symmetry": "B2g", "allowed_in": "Raman", "gruneisen_parameter": 1.2, "slope_cm-1_per_GPa": 1.7, "kinetic_energy_and_motion": "As 72%, Sc 28%"}, {"frequency_cm-1": 133, "symmetry": "Ag", "allowed_in": "Raman", "gruneisen_parameter": 0.9, "slope_cm-1_per_GPa": 1.4, "kinetic_energy_and_motion": "As 74%, Sc 26%"}, {"frequency_cm-1": 141, "symmetry": "B3u", "allowed_in": "infrared", "gruneisen_parameter": 1.1, "slope_cm-1_per_GPa": 1.7, "kinetic_energy_and_motion": "As 62%, Sc 38%"}, {"frequency_cm-1": 143, "symmetry": "B2g", "allowed_in": "Raman", "gruneisen_parameter": 1.1, "slope_cm-1_per_GPa": 1.8, "kinetic_energy_and_motion": "As 58%, Sc 42%"}, {"frequency_cm-1": 145, "symmetry": "B1u", "allowed_in": "infrared", "gruneisen_parameter": 1.5, "slope_cm-1_per_GPa": 2.5, "kinetic_energy_and_motion": "As 80%, Sc 20%"}, {"frequency_cm-1": 160, "symmetry": "Au", "allowed_in": "neither Raman nor infrared", "gruneisen_parameter": 1.9, "slope_cm-1_per_GPa": 3.3, "kinetic_energy_and_motion": "As 63%, Sc 37%"}, {"frequency_cm-1": 160, "symmetry": "B3u", "allowed_in": "infrared", "gruneisen_parameter": 1.7, "slope_cm-1_per_GPa": 3.0, "kinetic_energy_and_motion": "Sc 97%"}, {"frequency_cm-1": 161, "symmetry": "Ag", "allowed_in": "Raman", "gruneisen_parameter": 1.2, "slope_cm-1_per_GPa": 2.1, "kinetic_energy_and_motion": "As 76%, Sc 24%"}, {"frequency_cm-1": 161, "symmetry": "B3g", "allowed_in": "Raman", "gruneisen_parameter": 1.6, "slope_cm-1_per_GPa": 2.8, "kinetic_energy_and_motion": "As 63%, Sc 37%"}, {"frequency_cm-1": 164, "symmetry": "B2g", "allowed_in": "Raman", "gruneisen_parameter": 1.6, "slope_cm-1_per_GPa": 2.8, "kinetic_energy_and_motion": "As 70%, Sc 30%"}, {"frequency_cm-1": 174, "symmetry": "B1u", "allowed_in": "infrared", "gruneisen_parameter": 1.55, "slope_cm-1_per_GPa": 3.0, "kinetic_energy_and_motion": "As 53%, Sc 47%"}, {"frequency_cm-1": 179, "symmetry": "B2g", "allowed_in": "Raman", "gruneisen_parameter": 1.63, "slope_cm-1_per_GPa": 3.2, "kinetic_energy_and_motion": "Sc 91%"}, {"frequency_cm-1": 181, "symmetry": "Ag", "allowed_in": "Raman", "gruneisen_parameter": 1.67, "slope_cm-1_per_GPa": 3.4, "kinetic_energy_and_motion": "Sc 88%"}, {"frequency_cm-1": 184, "symmetry": "Ag", "allowed_in": "Raman", "gruneisen_parameter": 1.64, "slope_cm-1_per_GPa": 3.4, "kinetic_energy_and_motion": "Sc 87%"}, {"frequency_cm-1": 194, "symmetry": "B1u", "allowed_in": "infrared", "gruneisen_parameter": 1.51, "slope_cm-1_per_GPa": 3.3, "kinetic_energy_and_motion": "Sc 62%, As 38%"}, {"frequency_cm-1": 196, "symmetry": "B3u", "allowed_in": "infrared", "gruneisen_parameter": 1.92, "slope_cm-1_per_GPa": 4.2, "kinetic_energy_and_motion": "Sc 68%, As 32%; stretches Sc–As"}, {"frequency_cm-1": 196, "symmetry": "B1u", "allowed_in": "infrared", "gruneisen_parameter": 1.85, "slope_cm-1_per_GPa": 4.0, "kinetic_energy_and_motion": "Sc 70%, As 30%; stretches Sc–As"}, {"frequency_cm-1": 199, "symmetry": "B3g", "allowed_in": "Raman", "gruneisen_parameter": 1.7, "slope_cm-1_per_GPa": 3.8, "kinetic_energy_and_motion": "Sc 96%"}, {"frequency_cm-1": 201, "symmetry": "B1g", "allowed_in": "Raman", "gruneisen_parameter": 1.6, "slope_cm-1_per_GPa": 3.6, "kinetic_energy_and_motion": "Sc 97%"}, {"frequency_cm-1": 203, "symmetry": "B2u", "allowed_in": "infrared", "gruneisen_parameter": 1.65, "slope_cm-1_per_GPa": 3.7, "kinetic_energy_and_motion": "Sc 96%"}, {"frequency_cm-1": 204, "symmetry": "B2g", "allowed_in": "Raman", "gruneisen_parameter": 1.56, "slope_cm-1_per_GPa": 3.5, "kinetic_energy_and_motion": "Sc 68%, As 32%"}, {"frequency_cm-1": 207, "symmetry": "Au", "allowed_in": "neither Raman nor infrared", "gruneisen_parameter": 1.72, "slope_cm-1_per_GPa": 4.0, "kinetic_energy_and_motion": "Sc 98%"}, {"frequency_cm-1": 211, "symmetry": "B3u", "allowed_in": "infrared", "gruneisen_parameter": 1.73, "slope_cm-1_per_GPa": 4.1, "kinetic_energy_and_motion": "Sc 52%, As 48%; stretches Sc–As"}, {"frequency_cm-1": 215, "symmetry": "Ag", "allowed_in": "Raman", "gruneisen_parameter": 2.04, "slope_cm-1_per_GPa": 4.9, "kinetic_energy_and_motion": "Sc 76%, As 24%; stretches Sc–As"}, {"frequency_cm-1": 218, "symmetry": "B2g", "allowed_in": "Raman", "gruneisen_parameter": 2.15, "slope_cm-1_per_GPa": 5.2, "kinetic_energy_and_motion": "Sc 73%, As 27%; stretches Sc–As"}, {"frequency_cm-1": 219, "symmetry": "B1u", "allowed_in": "infrared", "gruneisen_parameter": 1.93, "slope_cm-1_per_GPa": 4.7, "kinetic_energy_and_motion": "Sc 76%, As 24%; stretches Sc–As"}, {"frequency_cm-1": 224, "symmetry": "B3g", "allowed_in": "Raman", "gruneisen_parameter": 1.64, "slope_cm-1_per_GPa": 4.1, "kinetic_energy_and_motion": "Sc 66%, As 34%"}, {"frequency_cm-1": 226, "symmetry": "Au", "allowed_in": "neither Raman nor infrared", "gruneisen_parameter": 1.59, "slope_cm-1_per_GPa": 4.0, "kinetic_energy_and_motion": "Sc 63%, As 37%"}, {"frequency_cm-1": 227, "symmetry": "B1u", "allowed_in": "infrared", "gruneisen_parameter": 1.74, "slope_cm-1_per_GPa": 4.4, "kinetic_energy_and_motion": "Sc 82%, As 18%; stretches Sc–As"}, {"frequency_cm-1": 227, "symmetry": "B3u", "allowed_in": "infrared", "gruneisen_parameter": 1.66, "slope_cm-1_per_GPa": 4.2, "kinetic_energy_and_motion": "Sc 86%; stretches Sc–As"}, {"frequency_cm-1": 235, "symmetry": "Ag", "allowed_in": "Raman", "gruneisen_parameter": 1.85, "slope_cm-1_per_GPa": 4.8, "kinetic_energy_and_motion": "Sc 69%, As 31%; stretches Sc–As"}, {"frequency_cm-1": 237, "symmetry": "B2g", "allowed_in": "Raman", "gruneisen_parameter": 1.66, "slope_cm-1_per_GPa": 4.3, "kinetic_energy_and_motion": "Sc 77%, As 23%; stretches Sc–As"}, {"frequency_cm-1": 238, "symmetry": "B1u", "allowed_in": "infrared", "gruneisen_parameter": 1.68, "slope_cm-1_per_GPa": 4.5, "kinetic_energy_and_motion": "Sc 57%, As 43%; stretches Sc–As"}, {"frequency_cm-1": 239, "symmetry": "B2g", "allowed_in": "Raman", "gruneisen_parameter": 1.89, "slope_cm-1_per_GPa": 5.0, "kinetic_energy_and_motion": "Sc 76%, As 24%; stretches Sc–As"}, {"frequency_cm-1": 248, "symmetry": "B2u", "allowed_in": "infrared", "gruneisen_parameter": 1.63, "slope_cm-1_per_GPa": 4.5, "kinetic_energy_and_motion": "Sc 61%, As 39%; stretches Sc–As"}, {"frequency_cm-1": 251, "symmetry": "Ag", "allowed_in": "Raman", "gruneisen_parameter": 1.53, "slope_cm-1_per_GPa": 4.3, "kinetic_energy_and_motion": "Sc 82%, As 18%; stretches Sc–As"}, {"frequency_cm-1": 252, "symmetry": "B1g", "allowed_in": "Raman", "gruneisen_parameter": 1.61, "slope_cm-1_per_GPa": 4.5, "kinetic_energy_and_motion": "Sc 62%, As 38%; stretches Sc–As"}, {"frequency_cm-1": 254, "symmetry": "Au", "allowed_in": "neither Raman nor infrared", "gruneisen_parameter": 1.64, "slope_cm-1_per_GPa": 4.6, "kinetic_energy_and_motion": "Sc 57%, As 43%; stretches Sc–As"}, {"frequency_cm-1": 256, "symmetry": "B3u", "allowed_in": "infrared", "gruneisen_parameter": 1.5, "slope_cm-1_per_GPa": 4.2, "kinetic_energy_and_motion": "Sc 67%, As 33%; stretches Sc–As"}, {"frequency_cm-1": 264, "symmetry": "B3g", "allowed_in": "Raman", "gruneisen_parameter": 1.71, "slope_cm-1_per_GPa": 5.0, "kinetic_energy_and_motion": "Sc 68%, As 32%; stretches Sc–As"}, {"frequency_cm-1": 268, "symmetry": "Ag", "allowed_in": "Raman", "gruneisen_parameter": 1.68, "slope_cm-1_per_GPa": 5.0, "kinetic_energy_and_motion": "Sc 82%, As 18%; stretches Sc–As"}, {"frequency_cm-1": 268, "symmetry": "B2u", "allowed_in": "infrared", "gruneisen_parameter": 1.72, "slope_cm-1_per_GPa": 5.1, "kinetic_energy_and_motion": "Sc 58%, As 42%; stretches Sc–As"}, {"frequency_cm-1": 270, "symmetry": "B1g", "allowed_in": "Raman", "gruneisen_parameter": 1.8, "slope_cm-1_per_GPa": 5.4, "kinetic_energy_and_motion": "Sc 64%, As 36%; stretches Sc–As"}, {"frequency_cm-1": 276, "symmetry": "B3u", "allowed_in": "infrared", "gruneisen_parameter": 1.51, "slope_cm-1_per_GPa": 4.6, "kinetic_energy_and_motion": "Sc 88%; stretches Sc–As"}, {"frequency_cm-1": 281, "symmetry": "B2g", "allowed_in": "Raman", "gruneisen_parameter": 1.43, "slope_cm-1_per_GPa": 4.5, "kinetic_energy_and_motion": "Sc 89%; stretches Sc–As"}, {"frequency_cm-1": 285, "symmetry": "B1u", "allowed_in": "infrared", "gruneisen_parameter": 1.24, "slope_cm-1_per_GPa": 3.9, "kinetic_energy_and_motion": "Sc 93%; stretches Sc–As"}], "bulk_modulus_GPa": 90, "percent_change_of_axes_for_1_percent_of_volume": {"a": 0.42, "b": 0.27, "c": 0.3}}, "structure": {"cell": {"a": 7.141, "b": 3.878, "c": 14.774}, "sites": [["Sc", "4c", 0.0038, 0.25, 0.1039], ["Sc", "4c", 0.1629, 0.25, 0.7245], ["Sc", "4c", 0.362, 0.25, 0.9309], ["As", "4c", 0.1225, 0.25, 0.2941], ["As", "4c", 0.2539, 0.25, 0.5436]], "relaxed_in": "r²SCAN", "starting_structure": "a calculated one from the Materials Project"}, "ground_state": {"method": "r²SCAN", "program": "dft", "energy_above_hull_meV_per_atom": 0, "magnetic_order": "none"}, "notes_on_the_results": {"notes": ["If it's really a metal, free electrons largely hide the infrared lines.", "A separate calculation of its harmonic spectrum, by frozen waves, found no imaginary mode at its own wavevectors.", "The remaining notes are on the crystal's structure and ground state.", "Learned potentials relaxed some other structures of this formula and put them higher, and DFT didn't calculate them, so one may still be lower."]}, "run_times": {"this_property": ["r²SCAN relaxation in a fixed cell, 6 runs (20 atoms, 240 k-points): from 34 s (2 steps) to 95 s (4 steps) on 16 vCPUs, summing to 5.7 min.", "r²SCAN DFPT Γ-point phonons with their ground state, 3 runs (20 atoms, 240 k-points): 57 min to 3.1 h each on 16 vCPUs, summing to 5.6 h.", "Together these used 91 vCPU-hours."]}}